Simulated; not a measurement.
{"formula": "Yb4Ni2C5", "space_group": "Pmm2", "property": "electric field gradients and quadrupole couplings", "method": {"name": "r²SCAN", "program": "our DFT code", "known_error": "In our tests on 74 crystals, none a known magnet or with a U, 83 quadrupole couplings lay typically 10% from the measured ones, but small ones can be far off, and in four salts with nearly degenerate d orbitals Fe's Mössbauer splittings were mostly 1.6 to 3 times too large."}, "notes": ["The gradients are for atoms at rest. Vzz is the tensor's principal value of largest size. A coupling is the size of eQVzz/h, for the isotope's tabulated quadrupole moment Q (Stone, IAEA, INDC(NDS)-0833, 2021). A site's number counts its element's sites in the structure's order.", "Spin–orbit coupling is left out, which can move the gradients at and beside Yb. In our tests it moved some heavy elements' by next to nothing, and Bi's in Bi₂Se₃ by over half.", "The gradient at Ni is less sure than the known error says. In our repeats of gradients over 0.3 × 10²¹ V/m² that passed our other checks, our DFT code's and VASP's sizes differed by over a quarter at 17 of 48 sites of Ni and 12 of 44 of Ir, against 4% of all others.", "At C1, C2 and C3, a coarser mesh of k-points may change the gradient by up to a quarter, or by 0.04 × 10²¹ V/m² where it is small.", "The gradients are those of the magnetic state, whose order, uneven filling of the orbitals or slight distortion can give a site a gradient or an asymmetry that the structure's symmetry forbids. Where it makes a site's atoms differ, the largest is given. An NQR line leaves out the hyperfine field of that order, which would split it.", "The remaining notes are on the crystal's structure and ground state.", "r²SCAN binds trivalent Yb too weakly, by about 0.6 eV for each Yb atom beyond its usual error, and divalent YbCl₂ by 0.4, in our tests against measurement. It also puts Yb's filled 4f levels too high, which narrows the gap of a compound of divalent Yb or closes it.", "r²SCAN can give a metal moments that are too large, or that the real one lacks, and can choose the wrong order."], "caution": "Some of these results are doubtful; see the notes after them.", "values": {"sites": {"Yb1": {"Vzz_1e21_V_per_m2": null}, "Yb2": {"Vzz_1e21_V_per_m2": null}, "Yb3": {"Vzz_1e21_V_per_m2": null}, "Ni": {"Vzz_1e21_V_per_m2": 7.43, "asymmetry": 0.11, "Vzz_axis": "along a", "isotope": "61Ni", "quadrupole_coupling_size_MHz": 29.1, "highest_NQR_line_MHz": 14.6}, "C1": {"Vzz_1e21_V_per_m2": -1.59, "asymmetry": 0.21}, "C2": {"Vzz_1e21_V_per_m2": -3.3, "asymmetry": 0.79}, "C3": {"Vzz_1e21_V_per_m2": -3.24, "asymmetry": 0.36}}}, "structure": {"cell": {"a": 3.558, "b": 11.627, "c": 3.663}, "sites": [["Yb", "1a", 0, 0, 0], ["Yb", "1d", 0.5, 0.5, 0.2116], ["Yb", "2g", 0, 0.2967, 0.7091], ["Ni", "2h", 0.5, 0.1142, 0.5158], ["C", "1b", 0, 0.5, 0.7165], ["C", "2h", 0.5, 0.1653, 1.0156], ["C", "2h", 0.5, 0.2639, 0.216]], "relaxed_in": "r²SCAN", "starting_structure": "a calculated one from the Materials Project"}, "ground_state": {"method": "r²SCAN", "program": "our DFT code", "energy_above_hull_meV_per_atom": 51, "magnetic_order": "antiferromagnetic"}, "notes_on_the_results": {"notes": ["In 10²¹ V/m², Vzz comes out as +10.8 (asymmetry 0.57) at Yb1, +17.1 (asymmetry 0.38) at Yb2 and −10.5 (asymmetry 0.06) at Yb3. That isn't given as a value, since the f shell may be partly filled, and this calculation can't be relied on for which of its orbitals are filled.", "By Löwdin's projections, Ni's d orbitals hold 8.75 electrons, and dxy + dx²−y² − (dxz + dyz)/2 − dz² is −0.25, with z along the axis of Vzz. These counts move charge from anions to cations, so they compare only between sites with like neighbours, and to about 0.03 electron. A positive imbalance makes Vzz more positive, but uneven p orbitals, which aren't counted, often outweigh it.", "The remaining notes are on the crystal's structure and ground state.", "A further run with spin–orbit coupling ended with markedly other moments than the ground state's, which may or may not be the coupling's doing."]}, "run_times": {"this_property": ["Our DFT code, r²SCAN single point with electric field gradients, with its SCF unconverged, 4 runs (22 atoms, spin-polarised): from 7.0 min (336 k-points) to 27 min (594 k-points) on 16 vCPUs (AMD EPYC), summing to 64 min.", "Our DFT code, r²SCAN single point with electric field gradients, 2 runs (22 atoms, spin-polarised): 32 min (336 k-points) and 82 min (594 k-points) on 32 vCPUs (AMD EPYC).", "Our DFT code, r²SCAN single point, with its SCF unconverged (22 atoms, 336 k-points, spin-polarised): 7.9 min on 16 vCPUs (AMD EPYC).", "Our DFT code, r²SCAN single point (22 atoms, 336 k-points, spin-polarised): 26 min on 32 vCPUs (AMD EPYC).", "Together these used 94 vCPU-hours."]}}